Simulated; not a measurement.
{"formula": "SrAg5Zn2", "space_group": "Immm", "property": "orbital make-up of the electronic states", "method": {"name": "r²SCAN, with Löwdin's projections of the states", "program": "our DFT code", "known_error": "In our tests on 61 crystals, our DFT code and VASP agreed within 0.05 eV on a centre and 1 point on a share nine times in ten, but another choice of orbitals often changes a share by 10 to 60% of itself, and typically moves a centre by 0.1 eV, or by 0.3 for an early metal's d and 0.7 for a metal's p."}, "notes": ["Our DFT code projects the states on free atoms' orbitals, made orthogonal by Löwdin's method, and our own script averages over energy, so counts and shares are approximate.", "A shell's centre is the mean energy of the middle 80% of its filled states, over all its element's atoms, and its marks are the means around their 10% and 90% points. Its count includes its share of the bonds, so a formally empty shell has one too.", "In our tests against measurement (in arXiv:1505.05245 and arXiv:2007.11150), r²SCAN put the d states of Zn and Cd 1.6 to 3.2 eV too high.", "Energies are from the Fermi level, and states are counted down to −12 eV, or −17 for Zn 3d. A shell may have gaps between its marks, so its centre is a mean and needn't be a level. Weight in a distant band can pull a mark far out, and the centre too.", "Densities of states are of both spins, and are converged to about 5%, except beside narrow peaks and in dips. Those at the Fermi level are averaged over about 0.1 eV, so beside a steep edge they take in its tail.", "The empty d shell of Sr is projected on for the shares, and not for the counts.", "The d shell of Sr is wide enough to take in part of the neighbours' states, so its weight at the Fermi level can be too high."], "caution": "Some of these results are doubtful; see the notes after them.", "structure": {"cell": {"a": 4.165, "b": 7.598, "c": 10.175}, "sites": [["Sr", "2a", 0, 0, 0], ["Ag", "2d", 0.5, 0, 0.5], ["Ag", "8l", 0, 0.1882, 0.3536], ["Zn", "4j", 0.5, 0, 0.2467]], "relaxed_in": "r²SCAN", "starting_structure": "a calculated one from the Alexandria database"}, "values": {"filled_shells": {"Ag 4d": {"electrons_per_atom": 9.9, "centre_eV": -4.92, "lower_mark_eV": -6.1, "upper_mark_eV": -4.0}, "Zn 3d": {"electrons_per_atom": 10.0, "centre_eV": -7.63, "lower_mark_eV": -7.8, "upper_mark_eV": -7.0}}, "states_at_the_fermi_level_per_eV_per_atom": 0.38, "mean_states_per_eV_per_atom_in_ranges_from_the_fermi_level": {"−1.5 to 0 eV": 0.31, "−0.3 to 0 eV": 0.37, "0 to 0.3 eV": 0.39, "0 to 1.5 eV": 0.39}, "shares_at_the_fermi_level_percent": {"Sr 4d": 25, "Ag 4d": 7, "the rest": 67}, "states_at_the_fermi_level_per_eV_per_atom_of_its_element": {"Sr 4d": 0.77, "Ag 4d": 0.045, "Zn 3d": 0.005}}, "ground_state": {"method": "r²SCAN", "program": "our DFT code", "energy_above_hull_meV_per_atom": 74, "magnetic_order": "none"}, "notes_on_the_results": {"notes": ["Within 1.5 eV of the Fermi level the density of states, per eV and atom and averaged over about 0.1 eV, is highest (0.43) at +0.60 eV. Within 1.5 eV of the Fermi level it is lowest (0.20) at −1.30 eV.", "The rest of the states lies in shells that aren't named, such as most elements' outer s, or in no orbital, as between the atoms. At the Fermi level it is so large that the named shells are a poor description. Most metals' empty p shells aren't projected on, so their neighbours' counts and shares take in part of that weight."]}, "run_times": {"this_property": ["Our DFT code, r²SCAN single point with density of states, 2 runs (8 atoms, 10×10×10 k-mesh, 18×18×18 k-mesh for the density of states): 46 to 48 s each on 16 vCPUs (AMD EPYC).", "Of these, the runs added for the analysis of the shells (methods run: r²SCAN) used 12 vCPU-minutes.", "Of these, the runs added for the analysis of the Fermi level (methods run: r²SCAN) used 13 vCPU-minutes.", "A calculation may also rest on runs that weren't added for it."]}}